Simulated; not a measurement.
{"formula": "LaNiIr2Al4", "space_group": "R-3m", "property": "relaxed structure and formation energy", "method": {"name": "r²SCAN", "program": "dft", "known_error": "On alloys and other crystals with few anions or none in our tests, it missed measured formation enthalpies by 0.05 eV per atom and volumes by 1.5% on average. Its competing phases and elements may have used any of our builds. Put on one zero, their energies agreed within 0.13 meV per atom in nine of ten, but about one magnetic run in fifty ended in another state."}, "notes": ["A learned potential took the relaxation's first steps, and DFT finished it. No distortion of lower symmetry was looked for, except any that an order of spins or orbitals brings, so the crystal may be unstable against one.", "The values with spin–orbit coupling rest on a further run, with no atom moved. All the others leave it out.", "The hull is built from a list of measured and predicted phases of these elements, in the same method. Most of those were relaxed by a learned potential and then loosely by DFT, which in a few left the potential's cell as it was.", "In our tests the cohesive energies of 22 transition metals missed by 0.4 eV per atom on average, and a compound carries its elements' errors in proportion.", "The states at the Fermi level are averaged over about 0.1 eV.", "A label such as Al1 counts that element's sites, in the structure's order.", "The formation energy is relative to double hcp La, ferromagnetic fcc Ni, fcc Ir and fcc Al.", "Our list of phases has no other structure of this formula, so none was compared."], "structure": {"cell": {"a": 4.183, "c": 27.035}, "sites": [["La", "3a", 0, 0, 0], ["Ni", "3b", 0, 0, 0.5], ["Ir", "6c", 0, 0, 0.2282], ["Al", "6c", 0, 0, 0.1341], ["Al", "6c", 0, 0, 0.4103]], "relaxed_in": "r²SCAN", "before_relaxation": {"source": "a calculated one from the Alexandria database", "space_group": "R-3m", "cell": {"a": 4.219, "c": 26.938}, "sites": [["La", "3a", 0, 0, 0], ["Ni", "3b", 0, 0, 0.5], ["Ir", "6c", 0, 0, 0.2293], ["Al", "6c", 0, 0, 0.1338], ["Al", "6c", 0, 0, 0.4093]]}}, "values": {"formation_energy_eV_per_atom": -0.828, "energy_above_hull_meV_per_atom": 45, "cohesive_energy_eV_per_atom": 5.48, "band_gap_eV": 0.0, "states_at_fermi_level_per_eV_per_atom": 0.39, "unenhanced_sommerfeld_coefficient_mJ_per_K2_per_mol_of_atoms": 0.93, "density_g_per_cm3": 8.39, "volume_Å3_per_atom": 17.07, "magnetic_order": "none", "formation_energy_with_spin_orbit_eV_per_atom": -0.819, "band_gap_with_spin_orbit_eV": 0.0, "states_at_fermi_level_with_spin_orbit_per_eV_per_atom": 0.36, "dimensions_of_bonding": 3, "is_polar": false, "nearest_neighbours_Å": {"Ni–Al": 2.42, "Ir–Al": 2.53, "La–Al": 3.19}, "neighbours": {"La": "6 Al at 3.19 Å", "Ni": "8 Al (2 at 2.42 and 6 at 2.57 Å) and 6 Ir at 2.93 Å", "Ir": "7 Al (3 at 2.53 and 4 at 2.54 Å) and 3 Ni at 2.93 Å", "Al1": "4 Ir at 2.54 Å, 3 Ni at 2.57 Å and 3 Al at 2.87 Å", "Al2": "1 Ni at 2.42 Å, 3 Ir at 2.53 Å, 3 Al at 2.87 Å and 3 La at 3.19 Å"}, "shortest_distances_of_other_pairs_Å": {"La–Ir": 3.73}, "lowest_mixture_of_other_formulas": [{"formula": "LaIr2Al2", "space_group": "P4/nmm", "share_of_atoms": 0.417, "formation_energy_eV_per_atom": -0.966, "structure_is_from": "OQMD"}, {"formula": "La2Ir3Al9", "space_group": "Cmcm", "share_of_atoms": 0.292, "formation_energy_eV_per_atom": -0.887, "structure_is_from": "the Materials Project"}, {"formula": "NiAl", "space_group": "Pm-3m", "share_of_atoms": 0.25, "formation_energy_eV_per_atom": -0.676, "structure_is_from": "the Materials Project"}, {"formula": "IrAl", "space_group": "Pm-3m", "share_of_atoms": 0.042, "formation_energy_eV_per_atom": -1.037, "structure_is_from": "the Materials Project"}], "energy_above_that_mixture_meV_per_atom": 45}, "notes_on_the_results": {"notes": ["No lower state came from starting with parallel or opposed spins."]}, "run_times": {"relaxation_and_ground_state": ["The learned potential PET-OMat, first guess at the structure, which DFT may not use (8 atoms): 8 s on 4 vCPUs (AMD EPYC).", "r²SCAN single point, 7 runs (8 atoms): from 9 s (100 k-points, spin-polarised) to 25 s (338 k-points, spin-polarised, light settings) on 4 vCPUs (Intel Xeon), summing to 1.7 min.", "r²SCAN single point, 3 runs (16 atoms, spin-polarised, light settings): from 5 s (169 k-points) to 9 s (196 k-points) on 16 vCPUs (AMD EPYC), summing to 23 s.", "r²SCAN relaxation (8 atoms, 338 k-points, 5 steps): 6 s on 16 vCPUs (AMD EPYC).", "r²SCAN single point with band energies (8 atoms, 392 k-points, bands at 208 k-points): 6 s on 16 vCPUs (AMD EPYC).", "r²SCAN single point with density of states (8 atoms, 196 k-points, 1,568-point k-mesh for the density of states): 20 s on 4 vCPUs (Intel Xeon).", "r²SCAN+SOC single point with density of states (8 atoms, 196 k-points, 1,568-point k-mesh for the density of states): 14 s on 16 vCPUs (AMD EPYC).", "Together these used 22 vCPU-minutes."]}}